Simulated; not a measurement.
{"formula": "Rh2GeSb", "space_group": "P2_1/m", "property": "optical response and colour of a metal", "method": {"name": "r²SCAN", "program": "dft", "known_error": "In our tests on 21 metals, its reflectance near 633 nm missed the measured one by 4 percentage points in the median, but by 19 to 28 in copper, TiN and AuAl₂, and in an earlier test by 38 in VN."}, "notes": ["The spectrum is that of independent particles, without local fields or spin–orbit coupling. The free electrons' damping isn't calculated, but taken as 0.1 eV. The transitions between bands are smeared by 0.1 eV, and their lifetimes, which would smooth peaks and dips, are left out.", "A reflectance is a flat surface's at normal incidence, and the colour is that of its mirror reflection in daylight. They and ε are means over polarisations. The film is free-standing and has that mean ε, and the sunlight is AM1.5G. The sphere is far smaller than the wavelength, and a value for a range is a mean over photon energy.", "The lowest plasmon is taken as the first energy at which ε₁ rises through zero with an ε₂ under 2, or under 5 if that zero is sharp. The strongest peak of energy loss can lie far higher. Over 8 eV ε₁ often grazes zero, so the plasmon can be many eV wide, and another zero could have counted. Its energy hasn't been tested against measurement."], "structure": {"cell": {"a": 5.676, "b": 3.739, "c": 6.392, "beta": 90.17}, "sites": [["Rh", "2e", 0.0018, 0.25, 0.2198], ["Rh", "2e", 0.4957, 0.25, 0.3112], ["Ge", "2e", 0.8057, 0.25, 0.5803], ["Sb", "2e", 0.2992, 0.25, 0.9115]], "relaxed_in": "r²SCAN", "starting_structure": "a calculated one from the Open Quantum Materials Database"}, "values": {"unscreened_plasma_energy_of_free_electrons_eV": 3.64, "least_unscreened_plasma_energy_over_polarisations_eV": 2.5, "polarisation_of_plasmon_and_onset": "in the direction in which the crystal conducts best", "lowest_plasmon_eV": 19.62, "interband_onset_eV": null, "reflectance_percent": {"450 nm": 49, "550 nm": 53, "633 nm": 53, "650 nm": 52}, "permittivity_at_633_nm": {"ε1": 8.6, "ε2": 23}, "interband_ε2": {"0.5 eV": 7.7, "0.75 eV": 12, "1 eV": 20, "1.25 eV": 26, "1.5 eV": 22, "2 eV": 23, "3 eV": 14, "5 eV": 13}, "colour_CIELAB": {"L*": 78, "a*": -1, "b*": 4, "C*": 4}, "sunlight_absorbed_by_an_opaque_piece_percent": 49, "daylight_through_a_10_nm_film_percent": 22, "width_of_hyperbolic_range_eV": 0.0, "absorption_of_a_small_sphere_in_water_um2_per_um3": {"400 to 700 nm": 12, "700 to 1350 nm": 3.5}, "mean_interband_ε2_from_800_to_2500_nm": 19}, "ground_state": {"method": "r²SCAN", "program": "dft", "energy_above_hull_meV_per_atom": 17, "magnetic_order": "none"}, "notes_on_the_results": {"notes": ["The free electrons' plasma energy is 3.64 eV (4.9 along b, 3.1 nearly perpendicular to the ab plane and 2.5 at 7° from a). The plasmon is given for light polarised in the direction in which the crystal conducts best. That polarisation's ε₁ first rises through zero at 0.75 eV, but with an ε₂ of 16 that is too damped to count as a plasmon. The lowest zero that is sharp, or has little loss, is the plasmon at 19.62 eV.", "Up to 8 eV, the mean ε₂ of the transitions between bands has a local peak of 26 at 1.3 eV. For light polarised in the direction in which the crystal conducts best, the ε₂ of the transitions between bands is already over 1 at 0.3 eV, the lowest energy that is looked at, so no onset is given. A clear window, in which it stays under 1 just above the plasmon, is looked for only where the plasmon lies under 5 eV.", "At 633 nm, by axis, ε is 0.09 + 25i along b, 8.0 + 29i along c and 18 + 15i along a. Depending on the polarisation, the reflectance runs from 45 to 57%, a contrast of 12 points.", "The absorption of a small sphere of it in water has no strong, clear peak between 0.5 and 5 eV, but rises to 39 μm² per μm³ by 5 eV. The sphere's plasmon needs ε₁ near −3.5 and a small ε₂.", "From 1.97 eV to 2.94 eV, ε₁ is negative for one polarisation and positive for another, and that is the widest of several such stretches. But to count as hyperbolic it has to be larger in size than ε₂ in both, and no such range is 0.05 eV wide. Within that stretch it comes nearest at 2.32 eV, where ε is −2.8 + 18i along b and 16 + 16i at 5° from a.", "The remaining notes are on the crystal's structure and ground state.", "The crystal lies 17 meV per atom above another structure of this formula, one built by analogy with a form of Rh₂GeP, in space group P2_1/c."]}, "run_times": {"this_property": ["r²SCAN single point with independent-particle optics (8 atoms, 432 k-points, 216-point k-mesh for the optics, 125 bands, k·p interpolation between the k-points): 2.0 min on 4 vCPUs (AMD EPYC)."]}}